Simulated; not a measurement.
{"formula": "Ba2HI2F", "space_group": "P-4m2", "property": "refractive index and optical absorption", "method": {"name": "r²SCAN+rVV10 by independent particles, moved to HSE06's gap, without excitons, local fields, phonons or spin–orbit coupling", "program": "dft", "known_error": "In our tests on 54 crystals with direct gaps over 1.2 eV, it missed the refractive index measured below the gap by 3% on average, while Abbe numbers were about a quarter too high, and absorption near the edge was often only half the measured."}, "notes": ["If p, d or f levels of I form a band edge, spin–orbit coupling mixes them, which can shrink the spread between polarisations.", "The onsets rest on HSE06's gap, which is too narrow in such halides, and leave out excitons, which lower a real edge and so take back part of that error. In our tests on five, that gap lay from 1.5 eV under the measured edge of absorption to 0.3 above it.", "The remaining notes are on the crystal's structure and ground state.", "The gap of a halide in r²SCAN+rVV10 is typically 25 to 35% too narrow, by our tests.", "With spin–orbit coupling a gap in r²SCAN+rVV10 is usually too narrow, so it needn't be nearer the real one than the gap without."], "caution": "Some of these results are doubtful; see the notes after them.", "structure": {"cell": {"a": 4.689, "c": 7.743}, "sites": [["Ba", "2g", 0, 0.5, 0.1703], ["H", "1a", 0, 0, 0], ["I", "2g", 0, 0.5, 0.6567], ["F", "1b", 0.5, 0.5, 0]], "relaxed_in": "r²SCAN+rVV10", "starting_structure": "a calculated one from the Open Quantum Materials Database"}, "values": {"refractive_index_at_long_wavelengths": 1.99, "electronic_permittivity": 3.95, "refractive_index_at_589_nm": 2.04, "birefringence_at_long_wavelengths": 0.007, "birefringence_at_589_nm": 0.005, "abbe_number": 25, "onset_of_direct_absorption_at_1_per_μm_eV": 4.7, "onset_above_band_gap_eV": 0.16, "onset_of_direct_absorption_at_10_per_μm_eV": 5.12, "direct_absorption_at_589_nm_per_μm": 0, "efficiency_of_an_ideal_solar_cell_0.5_μm_thick_by_direct_absorption_percent": 0.0}, "ground_state": {"method": "r²SCAN+rVV10", "program": "dft", "energy_above_hull_meV_per_atom": 0, "magnetic_order": "none"}, "notes_on_the_results": {"notes": ["Every transition is moved up by 0.53 eV, which makes the least direct gap 4.53 eV, as in HSE06. That is also its band gap.", "The transition across r²SCAN+rVV10's least direct gap, at Z, is allowed: its Kane energy 2|p|²/m is 1.11 eV, as a mean over polarisations (0.00 across c and 3.3 along c).", "Some polarisation reaches 1 per μm at 4.56 eV, and at 5.03 eV all of them do, a spread of 0.47 eV. By axis, it is first reached at 5.03 eV across c and 4.56 eV along c.", "Up to 12 eV, the mean ε₂, smoothed by 0.1 eV, has a peak of 8.2 at 6.8 eV.", "Spin–orbit coupling, which is left out, narrows the least direct gap by 0.16 eV, and may move the onsets by as much."]}, "run_times": {"this_property": ["HSE06 single point with band energies (6 atoms, 32 k-points, bands at 1 k-point): 12 s on 16 vCPUs (Intel Xeon).", "r²SCAN+rVV10 single point with independent-particle optics (6 atoms, 100 k-points, 50-point k-mesh for the optics, 72 bands, k·p interpolation between the k-points): 39 s on 4 vCPUs (Intel Xeon).", "r²SCAN+rVV10 single point with independent-particle optics (6 atoms, 100 k-points, 1 k-point for the optics, 26 empty bands): 22 s on 4 vCPUs (Intel Xeon).", "Together these used 7.3 vCPU-minutes."]}}